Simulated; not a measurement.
{"formula": "Ba5Re3O15Br", "space_group": "P6_3cm", "property": "piezoelectric response", "method": {"name": "r²SCAN, from the Berry phases and stresses of strained cells, the Born charges and the vibrations at Γ, at 0 K", "program": "dft", "known_error": "In our tests of r²SCAN on three crystals like wurtzite, d₃₃ was 2 to 20% from the measured one, and a soft crystal's coefficients, or those whose electrons' and atoms' parts largely cancel, can be much further off."}, "notes": ["The coefficients are the independent ones of one domain, in Voigt's notation, with x along a and y in the plane of a and b. e is for a held strain, and d for a free crystal. Both change sign in the inverted crystal.", "The values leave out spin–orbit coupling.", "The remaining notes are on the crystal's structure and ground state.", "The gap in r²SCAN is typically 20 to 30% too narrow, by our tests."], "values": {"largest_longitudinal_e_C_per_m2": 0.47, "largest_longitudinal_d_pC_per_N": 7.8, "largest_shear_d_pC_per_N": 10.4, "size_of_hydrostatic_d_pC_per_N": 2.2, "largest_longitudinal_g_mV_m_per_N": 82.4, "largest_thickness_coupling_k2_percent": 2.6, "largest_shear_thickness_coupling_k2_percent": 2.4, "largest_clamped_film_e31f_C_per_m2": 0.27, "largest_harvesting_figure_GPa": 0.77, "e_C_per_m2": {"e15": -0.24, "e31": 0.05, "e33": -0.47}, "d_pC_per_N": {"d15": -10.4, "d31": 2.8, "d33": -7.8}, "elastic_constants_GPa": {"C11": 94.2, "C12": 40.4, "C13": 41.7, "C33": 89.7, "C44": 22.9}}, "structure": {"cell": {"a": 11.018, "c": 7.823}, "sites": [["Ba", "4b", "1/3", "2/3", 0], ["Ba", "6c", 0.2672, 0, 0.2403], ["Re", "6c", 0.3923, 0, 0.7947], ["O", "6c", 0.2994, 0, 0.6154], ["O", "12d", 0.1301, 0.5523, 0.2558], ["O", "12d", 0.1311, 0.3903, 0.9348], ["Br", "2a", 0, 0, 0.472]], "relaxed_in": "r²SCAN", "starting_structure": "a measured one from the Crystallography Open Database"}, "ground_state": {"method": "r²SCAN", "program": "dft", "energy_above_hull_meV_per_atom": 0, "magnetic_order": "none"}, "notes_on_the_results": {"notes": ["The longitudinal e is largest in size along c, at −0.47 C/m². Of that, +0.01 comes from the electrons with the atoms held, and −0.48 from the atoms' shifts, to which the vibration at 92 cm⁻¹ (55% Ba, 24% Re and 16% O, by kinetic energy) gives −0.24.", "A plate's most nearly longitudinal thickness vibration has a coupling k² of up to 2.6%, with the plate's normal along c. Along it, the static permittivity with the cell held is 10.3, and the stiffness against stretching is 90 GPa. A shear thickness vibration's k² is up to 2.4%, with the normal along any direction normal to c. Its motion is along (x, y, z) = (0.00, 0.00, 1.00) if the normal lies along x, with an e of 0.24 C/m² in size and a stiffness at zero field of 22.9 GPa. The static permittivity along that normal is 11.6.", "In a film that its substrate holds in the plane, the transverse coefficient e₃₁,f, which is the charge on its faces for a stretch in the plane, is up to 0.27 C/m² in size, with the film's normal along c. With that normal, e₃₁,f is +0.27 C/m² for any stretch in the plane. Of the +0.27, 0.00 comes from the electrons with the atoms held, and +0.27 from the atoms' shifts, to which the vibration at 92 cm⁻¹ (55% Ba, 24% Re and 16% O, by kinetic energy) gives +0.38. The harvesting figure e₃₁,f²/ε is up to 0.77 GPa, with the normal along c, where the film's relative permittivity is 10.5.", "In size, the largest longitudinal d is 7.8 pC/N, along c. The largest voltage coefficient g of a plate with electrodes on its faces, which is d over the free crystal's permittivity, both along its normal, is 82.4 mV m/N, along c. The largest shear coefficient of any cut is 10.4 pC/N in size, with the field along any direction normal to c, and the shear in a plane that contains the field. The hydrostatic coefficient, which is the polarisation that an equal pressure on all sides gives, is 2.2 pC/N in size. For a field along the polar axis, in whichever sense gives the larger result, the least of the three principal strain coefficients is −2.8 pC/N."]}, "run_times": {"this_property": ["r²SCAN DFPT Γ-point phonons, permittivity and Born charges with their ground state (48 atoms, 12 k-points, further k-points of its own for the field's response): 4.2 min on 16 vCPUs (Intel Xeon).", "r²SCAN single point with Berry-phase polarisation, 5 runs (48 atoms, 36 k-points): 18 to 51 s each on 16 vCPUs (Intel Xeon), summing to 2.6 min.", "Together these used 1.8 vCPU-hours."]}}